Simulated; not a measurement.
{"formula": "Y2Pd4ZnGa3", "space_group": "P-4m2", "property": "relaxed structure and formation energy", "method": {"name": "r²SCAN", "program": "dft", "known_error": "On alloys and other crystals with few anions or none in our tests, it missed measured formation enthalpies by 0.05 eV per atom and volumes by 1.5% on average. Its competing phases and elements may have used any of our builds. Put on one zero, their energies agreed within 0.13 meV per atom in nine of ten, but about one magnetic run in fifty ended in another state."}, "notes": ["The hull is built from a list of measured and predicted phases of these elements, in the same method. Most of those were relaxed by a learned potential and then loosely by DFT, which in a few left the potential's cell as it was.", "In our tests the cohesive energies of 22 transition metals missed by 0.4 eV per atom on average, and a compound carries its elements' errors in proportion.", "The states at the Fermi level are averaged over about 0.1 eV.", "A label such as Pd1 counts that element's sites, in the structure's order.", "Our list of phases has no other structure of this formula, so none was compared."], "structure": {"cell": {"a": 4.056, "c": 11.038}, "sites": [["Y", "2g", 0, 0.5, 0.2563], ["Pd", "1a", 0, 0, 0], ["Pd", "1b", 0.5, 0.5, 0], ["Pd", "2g", 0, 0.5, 0.6426], ["Zn", "1c", 0.5, 0.5, 0.5], ["Ga", "1d", 0, 0, 0.5], ["Ga", "2g", 0, 0.5, 0.8661]], "relaxed_in": "r²SCAN", "before_relaxation": {"source": "a calculated one from the Alexandria database", "space_group": "P-4m2", "cell": {"a": 4.042, "c": 11.375}, "sites": [["Y", "2g", 0, 0.5, 0.2559], ["Pd", "1a", 0, 0, 0], ["Pd", "1b", 0.5, 0.5, 0], ["Pd", "2g", 0, 0.5, 0.6462], ["Zn", "1c", 0.5, 0.5, 0.5], ["Ga", "1d", 0, 0, 0.5], ["Ga", "2g", 0, 0.5, 0.8655]]}}, "values": {"formation_energy_eV_per_atom": -0.803, "energy_above_hull_meV_per_atom": 27, "cohesive_energy_eV_per_atom": 4.27, "band_gap_eV": 0.0, "states_at_fermi_level_per_eV_per_atom": 0.5, "unenhanced_sommerfeld_coefficient_mJ_per_K2_per_mol_of_atoms": 1.19, "density_g_per_cm3": 8.03, "volume_Å3_per_atom": 18.16, "magnetic_order": "none", "dimensions_of_bonding": 3, "is_polar": false, "nearest_neighbours_Å": {"Pd–Ga": 2.47, "Pd–Zn": 2.57, "Y–Pd": 3.08}, "neighbours": {"Y": "8 Pd (4 at 3.08 and 4 at 3.48 Å), 6 Ga (4 at 3.17 and 2 at 3.37 Å) and 2 Zn at 3.37 Å", "Pd1 and Pd2": "4 Ga at 2.51 Å, 4 Pd at 2.87 Å and 4 Y at 3.48 Å [distorted cuboctahedron]", "Pd3": "3 Ga (1 at 2.47 and 2 at 2.57 Å), 2 Zn at 2.57 Å and 4 Y at 3.08 Å", "Zn": "4 Pd at 2.57 Å, 4 Ga at 2.87 Å and 4 Y at 3.37 Å [distorted cuboctahedron]", "Ga1": "4 Pd at 2.57 Å, 4 Zn at 2.87 Å and 4 Y at 3.37 Å [distorted cuboctahedron]", "Ga2": "5 Pd (1 at 2.47 and 4 at 2.51 Å) and 4 Y at 3.17 Å"}, "lowest_mixture_of_other_formulas": [{"formula": "YPdGa2", "space_group": "Cmcm", "share_of_atoms": 0.4, "formation_energy_eV_per_atom": -0.857, "structure_is_from": "the Materials Project"}, {"formula": "YPd2Ga", "space_group": "Pnma", "share_of_atoms": 0.4, "formation_energy_eV_per_atom": -0.921, "structure_is_from": "the Materials Project"}, {"formula": "PdZn", "space_group": "P4/mmm", "share_of_atoms": 0.2, "formation_energy_eV_per_atom": -0.596, "structure_is_from": "the Materials Project"}], "energy_above_that_mixture_meV_per_atom": 27}, "notes_on_the_results": {"notes": ["DFT reaches this structure both by itself and after a learned potential has taken the relaxation's first steps. No distortion of lower symmetry was looked for, except any that an order of spins or orbitals brings, so the crystal may be unstable against one.", "The formation energy is relative to hcp Y (ferromagnetic in r²SCAN, unlike the real metal; the moments lower that metal by about 40 meV per Y atom), fcc Pd (ferromagnetic in r²SCAN, unlike the real metal; the moments lower that metal by about 10 meV per Pd atom), hcp Zn and α-Ga.", "No lower state came from starting with parallel or opposed spins."]}, "run_times": {"relaxation_and_ground_state": ["The learned potential PET-MAD, first guess at the structure, which DFT may not use (10 atoms): 11 s on 4 vCPUs (AMD EPYC).", "r²SCAN single point, 9 runs (10 atoms): from 12 s (196 k-points, light settings) to 35 s (196 k-points, spin-polarised, light settings) on 4 vCPUs (AMD EPYC), summing to 3.2 min.", "r²SCAN single point, 4 runs (20 atoms, spin-polarised, light settings): from 18 s (98 k-points) to 28 s (108 k-points) on 16 vCPUs (AMD EPYC), summing to 89 s.", "r²SCAN relaxation, 3 runs (10 atoms): from 20 s (200 k-points, 2 steps) to 43 s (200 k-points, 8 steps) on 4 vCPUs (AMD EPYC), summing to 85 s.", "r²SCAN relaxation (10 atoms, 486 k-points, 5 steps): 16 s on 16 vCPUs (AMD EPYC).", "r²SCAN single point with band energies (10 atoms, 256 k-points, bands at 126 k-points): 14 s on 16 vCPUs (AMD EPYC).", "Together these used 51 vCPU-minutes."]}}